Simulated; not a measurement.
{"property": "how strain changes a hop's barrier", "host": "zinc-blende AlAs", "formula": "AlAs", "defect": "an interstitial Cu", "symbol": "Cu_i", "method": "Plane-wave PAW DFT, in a supercell of 256 sites with one k-point away from Γ, Gaussian smearing of 0.01 eV and no symmetry, at 0 K and without vibrations, dispersion or spin–orbit coupling. The starts are the lowest form and the highest saddle of the lowest path for long-range travel that a search with elastic bands had found in r²SCAN, without strain and with an older build. r²SCAN relaxed the atoms to 0.005 eV/Å without strain, and to 0.01 at each strain of the series. The saddle, to twice those forces, came from a minimum-mode search that tested its curvature and order once but not its ends, and was mostly followed by relaxations across that mode and our own Newton steps along it. HSE06 and PBEsol each moved the atoms again, without strain. Each method has its own lattice and elastic constants, and its cutoff's middle is 450 eV in r²SCAN, 390 eV in HSE06 and 390 eV in PBEsol. Each relaxed cell was searched for lower electronic states. A strained one starts from the unstrained structure and magnetic order, so another form may come lower under strain. Dipoles come from the stress less the perfect supercell's, averaged over the defect's own symmetry. Charged formation energies have Kumagai and Oba's correction, with r²SCAN's static permittivity and its slope in the strain. Their dipoles take the band edge's own slope, in place of the program's estimated offset. A barrier is a plain difference of energies.", "known_error": "This kind missed its check against measurements. The main methods missed five measured migration volumes, all small, by 93% of their mean size on average. Only one was in a host with a gap, germanium, where r²SCAN has the right sign but over twice the size. No saddle's anisotropy was checked. A migration volume can depend on the supercell's size, mostly in oxides and Ge. In r²SCAN a larger supercell changed 13 of 77 migration volumes by over 10% and 0.5 Å³, with a median of 19% among those. Ten of them were among the 32 in oxides, and two among the five in Ge.", "definitions": "Strain and stress are positive in tension. The conventional cell's a lies along x and its b in the plane of x and y, and tensors are listed as xx, yy, zz, yz, xz and xy. The elastic dipole is minus the formation energy's slope in the strain, with the atoms' chemical potentials fixed. The relaxation volume is that energy's slope in the pressure, where 1 Å³ is 6.24 meV/GPa. It's the crystal's change of volume at a fixed number of sites. An atom's listed neighbours are only its nearest, and may leave out bonds that are over about a tenth longer. A charged defect's values depend on where its electrons go, and have the Fermi level tied to the valence band's top unless they name the conduction band. Where a strain splits either edge, dipoles and slopes take its mean. The barrier is the saddle's energy over the lowest form's, which needn't lie beside it, and leaves out the defect's formation. The migration dipole is the saddle's less the mean over the lowest form's orientations, and a positive migration volume means that pressure raises the barrier. Under biaxial strain the crystal is a film on the named plane with a free face, and under uniaxial stress a bar along the named direction with free sides, both by linear elasticity. Slopes are for the printed orientation under each equivalent plane or direction. The series takes at each sign the one that lowers the energy most, as if the defect could turn, and does so for the form and the saddle separately, so it gives the easiest copy of this hop, which needn't be enough for long-range travel. The barrier's slopes hold only while a strain splits the lowest form's orientations by less than kT.", "notes": ["This charge needn't be the stable one at a given Fermi level."], "host_crystal": {"space_group": "F-43m", "a_b_c_Å": {"r²SCAN": [5.679, 5.679, 5.679], "HSE06": [5.683, 5.683, 5.683], "PBEsol": [5.674, 5.674, 5.674]}, "volume_per_atom_Å3": {"r²SCAN": 22.89, "HSE06": 22.94, "PBEsol": 22.84}, "bulk_modulus_GPa": {"r²SCAN": 76, "HSE06": 76, "PBEsol": 72}, "elastic_constants_in_r²SCAN_GPa": {"C11": 116, "C12": 55, "C44": 58}, "band_gap_eV": {"r²SCAN": 1.81, "HSE06": 2.09, "PBEsol": 1.34}, "gap_under_pressure_meV_per_GPa": {"r²SCAN": -19.6, "HSE06": -21.4, "PBEsol": -23.3}}, "lowest_form": {"charge": 1, "net_spin_μB": 0, "structure_in_r²SCAN": {"point_group_within_0.04_Å": "-43m", "in_words": "One Cu lies between the sites, with 4 As at 2.49 to 2.50 Å and 6 Al at 2.88 to 2.89 Å.", "nearest_atoms_Å": ["Cu 0.00 0.00 0.00", "As -1.44 -1.44 1.44", "As 1.44 1.44 1.44", "As 1.44 -1.44 -1.44", "As -1.44 1.44 -1.44", "Al 2.88 0.00 0.00", "Al 0.00 -2.88 0.00", "Al 0.00 0.00 -2.89", "Al -2.89 0.00 0.00", "Al 0.00 2.89 0.00", "Al 0.00 0.00 2.89"]}, "Bader_charges_and_volumes_in_r²SCAN": "Cu +0.21 e and 14.0 Å³; the perfect host's Al +2.11 e and 7.2 Å³; the perfect host's As -2.11 e and 38.6 Å³", "elastic_dipole_eV": {"r²SCAN": [2.7, 2.7, 2.7, 0.0, 0.0, 0.0], "HSE06": [3.0, 3.0, 3.0, 0.0, 0.0, 0.0], "PBEsol": [2.4, 2.4, 2.4, 0.0, 0.0, 0.0]}, "relaxation_volume_Å3": {"r²SCAN": 5.7, "HSE06": 6.3, "PBEsol": 5.4}, "relaxation_volume_with_the_Fermi_level_at_the_conduction_band_Å3": {"r²SCAN": 2.6, "HSE06": 2.9, "PBEsol": 1.7}}, "saddle": {"charge": 1, "net_spin_μB": 0, "structure_in_r²SCAN": {"point_group_within_0.04_Å": "3m", "in_words": "One Cu lies between the sites, with 4 Al at 2.55 to 2.62 Å and 6 As at 2.78 to 2.88 Å.", "nearest_atoms_Å": ["Cu 0.00 0.00 0.00", "Al -1.44 -1.44 -1.54", "Al 1.54 -1.44 1.44", "Al -1.44 1.54 1.44", "Al 1.51 1.51 -1.51", "As 0.05 0.05 2.78", "As 0.05 -2.78 -0.05", "As -2.78 0.05 -0.05", "As 0.04 0.04 -2.88", "As 2.88 0.04 -0.04", "As 0.04 2.88 -0.04"]}, "Bader_charges_and_volumes_in_r²SCAN": "Cu +0.10 e and 14.1 Å³", "elastic_dipole_eV": {"r²SCAN": [2.4, 2.4, 2.4, 0.1, 0.1, -0.1], "HSE06": [2.6, 2.6, 2.6, 0.2, 0.2, -0.2], "PBEsol": [2.0, 2.0, 2.0, 0.1, 0.1, -0.1]}, "relaxation_volume_Å3": {"r²SCAN": 5.0, "HSE06": 5.5, "PBEsol": 4.5}, "relaxation_volume_with_the_Fermi_level_at_the_conduction_band_Å3": {"r²SCAN": 1.8, "HSE06": 2.1, "PBEsol": 0.8}}, "hop": {"largest_moves_between_its_ends": "Cu by (-2.8, -2.8, 0.0) Å", "barrier_eV": {"r²SCAN": 0.38, "HSE06": 0.34, "PBEsol": 0.34}, "migration_dipole_eV": {"r²SCAN": [-0.3, -0.3, -0.3, 0.1, 0.1, -0.1], "HSE06": [-0.4, -0.4, -0.4, 0.2, 0.2, -0.2], "PBEsol": [-0.4, -0.4, -0.4, 0.1, 0.1, -0.1]}, "migration_volume_Å3": {"r²SCAN": -0.7, "HSE06": -0.8, "PBEsol": -0.8}, "slopes_of_the_barrier": {"meV_per_%_of_biaxial_strain": {"(0 0 1), (0 1 0), (1 0 0)": {"r²SCAN": 4, "HSE06": 4, "PBEsol": 4}}, "meV_per_%_of_strain_under_uniaxial_stress": {"[1 1 0], [1 0 -1], [0 1 -1]": {"r²SCAN": 3, "HSE06": 4, "PBEsol": 3}, "[1 -1 0], [0 1 1], [1 0 1]": {"r²SCAN": 1, "HSE06": 0, "PBEsol": 1}}}, "classical_rates_with_an_assumed_prefactor_of_1e13_per_s": {"at_400_°C": {"log10_of_hops_per_s": {"r²SCAN": 10.2, "HSE06": 10.5, "PBEsol": 10.4}, "factor_at_1_GPa_of_pressure": {"r²SCAN": 1.1, "HSE06": 1.1, "PBEsol": 1.1}, "range_of_the_methods_in_decades": 0.3}}}, "agreement_of_the_methods": "Each of the defect's volumes and slopes has 3 methods. Of the 5 that aren't close to zero, they agree on every sign, and their range is a median 18% of the largest size.", "series_in_r²SCAN": {"hydrostatic_pressure": {"volume_change_%": [-1.5, 0.0, 1.5], "pressure_GPa": [1.17, 0.0, -1.1], "lowest_form": {"mean_distance_from_Cu_to_its_4_nearest_As_Å": [2.485, 2.494, 2.502]}, "saddle": {"mean_distance_from_Cu_to_its_4_nearest_Al_Å": [2.558, 2.567, 2.576]}, "barrier_eV": [0.372, 0.377, 0.382]}, "biaxial_strain_on_(0 0 1)_unless_another_is_named": {"strain_%": [-2.0, -1.0, 0.0, 1.0, 2.0], "stress_GPa": [-2.55, -1.23, 0.0, 1.15, 2.24], "volume_change_per_unit_strain": 1.05, "lowest_form": {"mean_distance_from_Cu_to_its_4_nearest_As_Å": [2.482, 2.488, 2.494, 2.5, 2.506]}, "saddle": {"mean_distance_from_Cu_to_its_4_nearest_Al_Å": [2.555, 2.561, 2.567, 2.574, 2.581]}, "barrier_eV": [0.355, 0.37, 0.377, 0.376, 0.365]}, "uniaxial_stress_along_[1 1 0]_unless_another_is_named": {"strain_%": [-1.0, 0.0, 1.0], "stress_GPa": [-1.2, 0.0, 1.15], "volume_change_per_unit_strain": 0.52, "lowest_form": {"mean_distance_from_Cu_to_its_4_nearest_As_Å": [2.491, 2.494, 2.497]}, "saddle": {"direction": ["[1 1 0]", null, "[1 -1 0]"], "mean_distance_from_Cu_to_its_4_nearest_Al_Å": [2.565, 2.567, 2.571]}, "barrier_eV": [0.372, 0.377, 0.377]}}, "run_times": ["r²SCAN relaxation and search for lower states of the perfect supercell, in the DFT code (256 atoms): 180 s on 32 vCPUs (AMD EPYC).", "r²SCAN relaxation and search for lower states, in the DFT code (257 atoms): 453 s on 32 vCPUs (AMD EPYC).", "r²SCAN relaxations and searches for lower states under strain of the perfect supercell, in the DFT code, 4 runs (256 atoms): 453 to 918 s each on 32 vCPUs (AMD EPYC).", "r²SCAN relaxations and searches for lower states under strain, in the DFT code (257 atoms): 2,602 s on 32 vCPUs (AMD EPYC).", "r²SCAN saddle search and search for lower states, in the DFT code (257 atoms): 1,378 s on 32 vCPUs (AMD EPYC).", "r²SCAN saddle searches and searches for lower states under strain, in the DFT code (257 atoms): 3,190 s on 32 vCPUs (AMD EPYC).", "HSE06 relaxation and search for lower states of the perfect supercell, in the DFT code (256 atoms): 62 s on one H200.", "HSE06 relaxation and search for lower states, in the DFT code (257 atoms): 75 s on one H200.", "HSE06 saddle search and search for lower states, in the DFT code (257 atoms): 83 s on one H200.", "PBEsol relaxation and search for lower states of the perfect supercell, in the DFT code (256 atoms): 256 s on 16 vCPUs (AMD EPYC).", "PBEsol relaxation and search for lower states, in the DFT code (257 atoms): 342 s on 16 vCPUs (AMD EPYC).", "PBEsol saddle search and search for lower states, in the DFT code (257 atoms): 368 s on 16 vCPUs (AMD EPYC)."]}